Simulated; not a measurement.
{"reaction": "Fe(C2Me2)(CO)4 → Fe(C2Me2)(CO)3 + CO", "what": "Loss of CO from (2-butyne)tetracarbonyliron as a neutral molecule, in the gas", "ligands": {"C2Me2": "2-butyne", "CO": "carbonyl"}, "about": "Each species is calculated as one uncharged molecule in vacuum, in its lowest form found, whatever its form in a real solid, liquid or vapour. Molecules are chosen to fill series, and some have never been made.", "series": ["Loss of CO from Fe(CO)4Z (Z neutral) as a neutral molecule, in the gas"], "method": {"program": "The DFT code, in Gaussian basis sets, with all electrons and scalar relativity (X2C).", "structures": "Shapes, conformers and spins were searched with the learned potential OrbMol-v2. The lowest few of each spin were then relaxed in PBE0-D3(BJ), which also gave the harmonic vibrations. That used x2c-TZVPPall on C and H, and the energies' basis on other atoms.", "energies": "Single points on those structures, each with a search for lower electronic states, in x2c-TZVPPall (quadruple zeta from K on) with added diffuse functions, and with no counterpoise correction. Open shells are unrestricted, and so is a singlet where that lowers it. Each species has the spin that is lowest in ωB97M-V, which is the main method. ωB97M(2) is a double hybrid. Its second-order term can fail badly for a partly filled d shell, above all in the first row.", "CCSD(T)": "On restricted Hartree–Fock orbitals, in x2c-TZVPPall, plus MP2's change on going to x2c-QZVPPall with added diffuse functions. Hf to Hg instead have cc-pwCVTZ-PP and cc-pwCVQZ-PP, with core potentials. The valence is correlated, with any shells just under it, and the rest is frozen. It isn't extrapolated to a complete basis.", "thermal_terms": "An ideal gas at 1 bar, of rigid rotors with PBE0-D3(BJ)'s unscaled harmonic vibrations. The entropy of modes under about 100 cm⁻¹ is damped by Grimme's formula. Only one conformer counts, so entropies and free energies of floppy molecules are rough. All the methods share these terms, and the spin–orbit shift.", "charges_and_bond_orders": "Intrinsic charges and spin populations come from the DFT code's own form of intrinsic atomic orbitals, and bond orders are Wiberg–Mayer indices in similar orbitals.", "spin_orbit_coupling": "Only degenerate radicals' first-order lowering is counted, from their PBE0 orbitals, or for a free atom from the DFT code's built-in PBE atom."}, "check_against_measurements": "On 25 measured binding enthalpies of neutral ligands (mostly CO on transition metals, and amines and ethers on group 13), ωB97M-V is off by a mean of 13 kJ/mol (12%), and misses the marks that were set beforehand. Its changes between like molecules are 52% off, and 23 of the 27 clear ones have the right sign. The other methods' mean errors are PBE0-D3(BJ) 14% (a miss), r²SCAN-D4 17% (a miss), ωB97M(2) 27% (a miss), CCSD(T) 9.9% on 18. CCSD(T)'s leaves out 2 cases with a free Cu atom or opposed spins, withheld by a rule made after this check showed that such values can be far off.", "check_of_the_search": "Of 139 random reactions that were searched again, with 2.5 times the effort and other random starts, 0 of 263 species and 2 of 32 saddles came out over 4 kJ/mol lower. The largest fall in a barrier was 41 kJ/mol (13%). The reaction enthalpies moved by a mean of 0.1 kJ/mol (0.04%). That leaves out 1 whose repeat hadn't ended.", "doubts": ["Some of these results are doubtful; see the notes after them."], "products_less_reactants": {"enthalpy_at_298_K_kJ_per_mol": {"ωB97M-V": 63.8, "PBE0-D3(BJ)": 76.5, "r²SCAN-D4": 82.7, "ωB97M(2)": 95.7, "CCSD(T)": 70.3}, "agreement": "The 5 values agree on its sign. They span 32 kJ/mol, or 50% of ωB97M-V's.", "its_parts_kJ_per_mol": {"ωB97M-V electronic energy": 70.3, "spin–orbit shift": 0.0, "PBE0-D3(BJ) zero-point energy": -9.3, "heating to 298 K": 2.8}, "PBE0-D3(BJ)_entropy_at_298_K_J_per_mol_K": 164, "ωB97M-V_Gibbs_energy_at_1_bar_kJ_per_mol": {"298 K": 15, "500 K": -18, "700 K": -49}, "D3(BJ)_dispersion's_part_of_PBE0's_value_kJ_per_mol": 7.8}, "the_broken_bond_in_PBE0-D3(BJ)": {"ligand": "CO", "distances_Å": {"Fe–C": 1.798}, "bond_order": 0.75, "relaxed_force_constant_N_per_m": 261, "ligand's_intrinsic_charge_e": -0.07, "ligand's_Bader_charge_e": -0.13, "electronic_energy_to_part_the_unrelaxed_fragments_kJ_per_mol": 166, "their_relaxation_afterwards_kJ_per_mol": {"the rest": -82, "the ligand": -1}}, "ceilings_on_the_rate": {"method": "A rough ceiling, as no path was searched: the equilibrium constant, times the rate at which the two products would rejoin if every collision of hard spheres 5 Å across did so, and at most kT/h. A barrier to rejoining, a change of spin or the need to line up makes the real rate lower, perhaps by powers of ten. It's the forward rate alone, in the high-pressure limit, so a small molecule at a reactor's pressure can be far slower, and a surface far faster. The rates aren't checked against measurements, and an error of 10 kJ/mol changes one 8-fold at 300 °C. The methods share their entropies, whose error can be tenfold too, and isn't in the spread.", "200 °C": {"log10_of_the_rate_per_s": {"ωB97M-V": 11.3, "PBE0-D3(BJ)": 9.9, "r²SCAN-D4": 9.3, "ωB97M(2)": 7.8, "CCSD(T)": 10.6}, "spread_across_methods_in_powers_of_ten": 3.5, "in_ωB97M-V": {"set_by": "the products' parting", "ΔH_kJ_per_mol": 62, "log10_of_the_prefactor_of_exp(−ΔH/RT)_per_s": 18.2}}, "300 °C": {"log10_of_the_rate_per_s": {"ωB97M-V": 12.5, "PBE0-D3(BJ)": 11.3, "r²SCAN-D4": 10.8, "ωB97M(2)": 9.6, "CCSD(T)": 11.9}, "spread_across_methods_in_powers_of_ten": 2.9, "in_ωB97M-V": {"set_by": "the products' parting", "ΔH_kJ_per_mol": 61, "log10_of_the_prefactor_of_exp(−ΔH/RT)_per_s": 18.1}}, "400 °C": {"log10_of_the_rate_per_s": {"ωB97M-V": 13.1, "PBE0-D3(BJ)": 12.3, "r²SCAN-D4": 11.8, "ωB97M(2)": 10.8, "CCSD(T)": 12.8}, "spread_across_methods_in_powers_of_ten": 2.3, "at the cap that kT/h sets": ["ωB97M-V"]}}, "species": [{"species": "Fe(C2Me2)(CO)4", "name": "(2-butyne)tetracarbonyliron", "formula": "C8H6FeO4", "spin": "singlet", "spins_tried": ["singlet", "triplet"], "starts_relaxed": {"by the learned potential": 29, "by DFT, until clearly higher": 2}, "in_PBE0-D3(BJ)": {"bonds_to_the_centre": [{"ligand": "C2Me2", "count": 1, "binds": "by 2 of its 2 possible donor atoms", "distances_Å": {"Fe–C": [2.084, 2.085]}, "sum_of_those_bonds'_orders": 0.71, "ligand's_intrinsic_charge_e": -0.15}, {"ligand": "CO", "count": 2, "distances_Å": {"Fe–C": 1.77}, "bond_order": 0.82, "relaxed_force_constant_N_per_m": 312, "ligand's_intrinsic_charge_e": -0.13}, {"ligand": "CO", "count": 2, "distances_Å": {"Fe–C": 1.798}, "bond_order": 0.75, "relaxed_force_constant_N_per_m": 261, "ligand's_intrinsic_charge_e": -0.07}], "angles_degrees": {"C–Fe–C": [92, 93, 111, 170], "C–Fe–C2Me2": [85, 123, 126]}, "centre's_charge_e": {"intrinsic": 0.57, "Bader": 0.74}, "dipole_moment_D": 2.67, "highest_filled_level_eV": -6.67, "orbital_gap_eV": 5.91, "zero_point_energy_kJ_per_mol": 317.8, "entropy_at_298_K_J_per_mol_K": 507, "strongest_harmonic_infrared_bands_[cm⁻¹,km/mol]": [[635, 105], [677, 283], [2090, 1152], [2114, 1804], [2179, 193]], "atoms_Å": "Fe 0.000 0.000 0.000; C 1.261 -1.451 2.629; C 0.152 -0.817 1.912; C -1.017 -0.390 1.777; C -2.395 -0.126 2.199; H 0.951 -1.757 3.631; H 1.619 -2.332 2.092; H 2.106 -0.766 2.722; H -3.106 -0.619 1.533; H -2.614 0.943 2.167; H -2.566 -0.486 3.216; C 1.560 -0.195 -0.814; O 2.565 -0.322 -1.340; C -0.550 -1.636 -0.501; O -0.907 -2.683 -0.761; C 0.516 1.532 0.785; O 0.833 2.476 1.334; C -1.165 0.819 -1.052; O -1.923 1.348 -1.721"}}, {"species": "Fe(C2Me2)(CO)3", "name": "(2-butyne)tricarbonyliron", "formula": "C7H6FeO3", "spin": "singlet", "spins_tried": ["singlet", "triplet"], "starts_relaxed": {"by the learned potential": 50, "by DFT, until clearly higher": 3}, "in_PBE0-D3(BJ)": {"bonds_to_the_centre": [{"ligand": "C2Me2", "count": 1, "binds": "by 2 of its 2 possible donor atoms", "distances_Å": {"Fe–C": [1.85, 1.85]}, "sum_of_those_bonds'_orders": 1.22, "ligand's_intrinsic_charge_e": -0.33}, {"ligand": "CO", "count": 1, "distances_Å": {"Fe–C": 1.746}, "bond_order": 0.97, "relaxed_force_constant_N_per_m": 327, "ligand's_intrinsic_charge_e": -0.1}, {"ligand": "CO", "count": 2, "distances_Å": {"Fe–C": 1.776}, "bond_order": 0.79, "relaxed_force_constant_N_per_m": 260, "ligand's_intrinsic_charge_e": -0.13}], "angles_degrees": {"C–Fe–C": [93, 109], "C–Fe–C2Me2": [118, 121]}, "centre's_charge_e": {"intrinsic": 0.68, "Bader": 0.8}, "dipole_moment_D": 3.16, "highest_filled_level_eV": -7.08, "orbital_gap_eV": 4.92, "zero_point_energy_kJ_per_mol": 295.2, "entropy_at_298_K_J_per_mol_K": 473, "strongest_harmonic_infrared_bands_[cm⁻¹,km/mol]": [[610, 55], [659, 66], [686, 57], [2092, 2084], [2153, 584]], "atoms_Å": "Fe 0.000 0.000 0.000; C -1.101 0.256 -2.974; C -0.332 -0.208 -1.808; C 0.615 -1.019 -1.417; C 1.577 -2.037 -1.869; H -1.319 1.323 -2.916; H -2.063 -0.264 -2.994; H -0.587 0.045 -3.915; H 1.774 -1.967 -2.942; H 1.165 -3.030 -1.668; H 2.521 -1.971 -1.327; C -1.099 -0.723 1.147; O -1.841 -1.252 1.835; C -0.693 1.621 0.218; O -1.120 2.676 0.280; C 1.395 -0.174 1.086; O 2.336 -0.296 1.719"}}, {"species": "CO", "name": "carbon monoxide", "formula": "CO", "smiles": "[C-]#[O+]", "spin": "singlet"}], "notes_on_the_results": {"doubts": ["CCSD(T) is unsure for Fe(C2Me2)(CO)3, whose T1 diagnostic is 0.046."]}, "run_times": ["search over shapes, conformers and spins, with the learned potential OrbMol-v2, 3 runs (2 to 19 atoms): 11 to 267 s each on 4 vCPUs (AMD EPYC, Intel Xeon).", "PBE0-D3(BJ) relaxations and vibrations, in the DFT code, 2 runs (17 to 19 atoms): 1,159 to 1,576 s each on 8 vCPUs (AMD EPYC).", "single points in four functionals, with PBE0's charges and bond orders, in the DFT code, 2 runs (17 to 19 atoms): 264 to 674 s each on 8 vCPUs (AMD EPYC).", "PBE0-D3(BJ) relaxations and vibrations, in the DFT code (2 atoms): 6 s on 4 vCPUs (AMD EPYC).", "single points in four functionals, with PBE0's charges and bond orders, in the DFT code (2 atoms): 9 s on 4 vCPUs (AMD EPYC).", "CCSD(T) in a triple-zeta basis, and MP2 in a quadruple-zeta one, in the DFT code (19 atoms): 37 s on one H200.", "CCSD(T) in a triple-zeta basis, and MP2 in a quadruple-zeta one, in the DFT code (17 atoms): 1,466 s on 32 vCPUs (Intel Xeon).", "CCSD(T) in a triple-zeta basis, and MP2 in a quadruple-zeta one, in the DFT code (2 atoms): 3 s on 4 vCPUs (AMD EPYC).", "PBE0-D3(BJ) single points of the two unrelaxed fragments, in the DFT code (17 atoms): 70 s on 8 vCPUs (AMD EPYC)."]}